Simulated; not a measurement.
{"material": "amorphous SiO₂/largely crystalline HfO₂ with an oxide layer of 75% Cs and 25% Mg", "family": "dipole layers between amorphous silica and largely crystalline hafnia", "design": {"dopant": "Cs", "codopant": "Mg", "share": 25}, "added_cations_1e14_per_cm2": {"Cs": 5.44, "Mg": 1.81}, "method": "Learned potentials made this structure. NEP89 quenched the two films, and PET-MAD relaxed them, and then, with every mass set to 25 u, melted the middle of the stack at 5000 K, held it at 3200 K for 4.5 ps, cooled it to 1400 K in 9 ps and then to 100 K, and relaxed it. r²SCAN at 500 eV (PAW, Γ point, dipole correction) then relaxed it for up to 12 steps, towards 0.12 eV/Å. Atoms tagged 0 stayed where the potentials put them, and those tagged 2 moved as one body. The undoped stacks' and crystalline oxides' values were calculated beforehand in the DFT code, with the same PAW files. A threshold shift is the vacuum step of a blank, which is the same stack with a layer of HfO₂, less this stack's.", "check_against_measurements": "This method missed its check: for six elements, differences between mean shifts were 0.32 V off, where 0.25 was allowed and predicting no change gives 0.44. That supports a large change's direction, and not its size. The other quantities are unchecked. No measured shift was compared for Cs.", "limits": "There is no silicon channel, gate metal or fixed charge, and the layer was put at the interface by hand. The potentials have no explicit long-range electrostatics. PET-MAD's energies favour large dipoles more than r²SCAN's do, so it probably exaggerates differences between layers. The slab's free faces can set its gap. The melt's height is fixed by an assumed volume for each oxide, which the added thickness mostly repeats.", "note": "This is one small glass. Its step scatters from glass to glass by 0.6 to 1.2 V, depending on the layer, so only the mean of many is a prediction. A state's shares are as the DFT code divides it among the atoms, and another division would give other shares.", "zero_of_the_shifts": "The blank only adds HfO₂ to HfO₂, which should shift nothing, yet its vacuum step lies 0.26 ± 0.05 V from that of the stack with no layer, for an unknown cause. So the zero of these shifts is unsure by about that much, and those from the blank were mostly more negative than the measured ones.", "threshold_shift_of_all_cells_V": {"mean": -1.752, "standard_error": 0.116, "cells": 122, "mean_from_the_stack_with_no_layer": -1.481}, "r2SCAN": {"vacuum_step_hafnia_less_silica_eV": 0.291, "slab_gap_eV": 3.702, "highest_filled_state_shares": {"Si": 0.0, "O": 0.93, "Hf": 0.04, "Cs": 0.02, "Mg": 0.01}, "lowest_empty_state_shares": {"Si": 0.2, "O": 0.69, "Hf": 0.01, "Cs": 0.1, "Mg": 0.01}, "threshold_shift_V": -1.985, "largest_force_left_eV_per_angstrom": 0.091, "dopants": {"Cs": {"effective_coordination_number": 5.48, "oxygen_bond_angstrom": 3.091, "share_of_its_oxygens_on_Si": 0.61, "share_of_its_oxygens_on_Hf": 0.39}, "Mg": {"effective_coordination_number": 3.91, "oxygen_bond_angstrom": 1.974, "share_of_its_oxygens_on_Si": 0.25, "share_of_its_oxygens_on_Hf": 0.75}}, "Si_O_Si_bridges": 46, "oxygens_on_one_Si": 4, "O_O_bonds": 0}, "structure_from_the_learned_potentials": {"cell_angstrom": [10.5, 10.5, 30.0], "elements": "Si O O O O O Si O O O O O Si Si O Si O O O Si O O O Si O Si Si Si O O Si Si O Si Si Si O O O Si Si O Si O O Si O O O O O Si O Si O O O O Si O Si O Si O O O O O O O O O O O O O O O Hf Hf O O O O O Hf Hf Hf Hf O O O O O O O Hf O Hf Hf O Hf O Hf Hf O O O O O Hf O O O O O O Hf O O O Hf O O Hf Hf O Hf O O Hf O Hf Hf O Hf O O O O O O Hf Hf Cs Cs O Cs Cs O O Cs Cs Mg Mg O O", "tags": "1101111100111111100001001000011101100010000010000010101010100010111001111112221212212121112122112122222122211121121221121211111222122122111222111111111111111", "positions_angstrom": [[10.182, 1.596, 11.785], [8.776, 5.257, 11.985], [5.498, 1.942, 7.89], [4.081, 5.576, 12.72], [8.612, 1.063, 11.947], [3.665, 7.94, 9.908], [2.551, 6.833, 9.53], [1.635, 4.573, 15.897], [8.62, 5.064, 6.791], [3.021, 6.167, 8.097], [3.391, 1.28, 12.619], [7.706, 3.219, 10.656], [4.986, 8.497, 10.623], [7.428, 2.225, 11.924], [6.37, 6.148, 13.927], [9.15, 4.065, 13.042], [5.526, 7.631, 11.852], [2.45, 4.68, 5.888], [6.457, 4.384, 8.119], [3.416, 8.642, 6.352], [3.221, 0.674, 7.53], [8.163, 5.677, 9.435], [1.993, 8.897, 7.148], [6.089, 3.212, 7.068], [1.557, 5.281, 13.272], [8.752, 9.887, 7.413], [2.376, 6.126, 6.582], [6.188, 8.374, 7.902], [5.011, 3.895, 6.065], [3.927, 1.66, 10.031], [2.601, 6.223, 12.434], [4.468, 1.045, 11.433], [9.232, 0.253, 6.113], [7.703, 4.871, 10.778], [1.127, 4.25, 14.435], [0.744, 7.982, 7.674], [3.233, 3.182, 7.883], [9.786, 8.64, 7.585], [1.107, 7.582, 9.212], [7.53, 5.58, 7.906], [8.826, 3.444, 6.692], [0.48, 1.343, 7.731], [0.002, 1.269, 6.171], [3.533, 9.895, 5.321], [2.302, 5.893, 10.807], [3.462, 3.5, 6.284], [7.404, 2.807, 6.22], [4.726, 8.61, 7.285], [8.807, 0.345, 8.732], [3.287, 2.171, 5.377], [2.394, 7.728, 12.823], [3.953, 1.818, 8.432], [0.751, 0.75, 12.687], [2.821, 0.724, 5.924], [1.71, 2.781, 14.022], [9.991, 2.781, 5.764], [5.91, 1.674, 11.93], [9.069, 2.975, 8.234], [5.613, 6.128, 12.561], [6.768, 6.92, 7.484], [9.789, 1.638, 8.791], [0.836, 6.633, 6.744], [2.068, 1.262, 13.623], [7.237, 9.408, 7.239], [4.721, 9.977, 11.223], [0.027, 1.604, 10.218], [10.196, 3.131, 12.224], [3.229, 7.18, 5.67], [1.272, 0.677, 5.41], [6.244, 5.249, 11.309], [7.779, 3.152, 13.249], [6.161, 8.582, 9.501], [10.155, 7.192, 18.4], [5.753, 5.297, 20.432], [5.348, 7.864, 19.559], [9.959, 5.515, 24.63], [1.902, 5.521, 24.669], [7.47, 3.773, 22.861], [3.994, 1.871, 19.355], [0.754, 0.266, 24.25], [0.333, 8.766, 20.577], [9.996, 3.765, 22.672], [1.903, 9.014, 24.669], [4.558, 1.618, 17.427], [4.704, 5.527, 24.611], [1.16, 0.137, 20.491], [3.334, 9.02, 23.134], [1.651, 3.836, 20.53], [1.703, 7.22, 20.629], [2.901, 9.051, 21.009], [4.705, 2.026, 24.612], [0.431, 5.648, 20.728], [9.996, 7.267, 22.673], [4.745, 7.272, 22.652], [8.206, 2.027, 21.082], [10.061, 0.092, 19.138], [8.587, 5.523, 23.157], [4.413, 9.407, 17.163], [8.586, 2.023, 23.156], [0.754, 7.268, 24.251], [7.472, 7.275, 22.861], [5.995, 0.275, 24.244], [4.704, 9.024, 24.608], [9.054, 8.758, 19.087], [0.756, 3.766, 24.251], [2.216, 0.267, 22.851], [4.744, 3.77, 22.656], [2.876, 2.024, 21.065], [8.268, 5.471, 21.149], [0.199, 4.048, 18.918], [5.996, 3.774, 24.244], [8.135, 3.901, 19.031], [2.519, 7.48, 18.864], [7.144, 5.525, 24.674], [7.874, 7.008, 19.291], [2.218, 3.77, 22.854], [9.959, 9.023, 24.628], [6.236, 0.096, 17.41], [7.551, 1.063, 18.781], [1.906, 2.016, 24.669], [0.432, 2.056, 20.458], [5.996, 7.274, 24.241], [2.874, 5.478, 21.068], [5.188, 0.034, 19.573], [3.839, 8.953, 19.104], [9.436, 5.578, 19.415], [10.428, 2.085, 17.259], [3.335, 2.019, 23.137], [7.146, 2.026, 24.679], [7.468, 0.276, 22.862], [6.987, 3.817, 20.684], [7.144, 9.026, 24.675], [3.334, 5.522, 23.136], [6.851, 0.548, 20.617], [2.216, 7.27, 22.849], [8.586, 9.025, 23.155], [7.814, 9.181, 20.834], [2.732, 3.399, 18.843], [5.654, 2.343, 20.407], [4.743, 0.273, 22.655], [9.964, 2.017, 24.625], [9.994, 0.263, 22.67], [6.566, 7.023, 20.774], [9.497, 2.129, 18.95], [6.399, 6.579, 16.864], [10.049, 8.092, 11.702], [7.781, 9.209, 17.599], [5.114, 3.218, 14.962], [9.382, 0.254, 15.424], [2.523, 0.269, 18.874], [9.943, 4.388, 14.399], [1.557, 7.453, 16.116], [4.835, 9.121, 14.22], [1.29, 3.479, 17.431], [3.145, 0.42, 16.782], [2.373, 0.424, 14.949], [6.582, 0.622, 15.655]]}, "structure_after_r2SCAN": {"cell_angstrom": [10.5, 10.5, 30.0], "elements": "Si O O O O O Si O O O O O Si Si O Si O O O Si O O O Si O Si Si Si O O Si Si O Si Si Si O O O Si Si O Si O O Si O O O O O Si O Si O O O O Si O Si O Si O O O O O O O O O O O O O O O Hf Hf O O O O O Hf Hf Hf Hf O O O O O O O Hf O Hf Hf O Hf O Hf Hf O O O O O Hf O O O O O O Hf O O O Hf O O Hf Hf O Hf O O Hf O Hf Hf O Hf O O O O O O Hf Hf Cs Cs O Cs Cs O O Cs Cs Mg Mg O O", "tags": "1101111100111111100001001000011101100010000010000010101010100010111001111112221212212121112122112122222122211121121221121211111222122122111222111111111111111", "positions_angstrom": [[10.056, 1.703, 11.772], [8.665, 5.37, 11.976], [5.498, 1.942, 7.89], [4.025, 5.733, 12.756], [8.489, 1.17, 11.908], [3.655, 7.982, 9.876], [2.559, 6.855, 9.522], [1.55, 4.802, 15.809], [8.62, 5.064, 6.791], [3.021, 6.167, 8.097], [3.254, 1.338, 12.587], [7.559, 3.327, 10.658], [4.947, 8.581, 10.618], [7.306, 2.331, 11.929], [6.352, 6.248, 13.91], [9.047, 4.177, 13.021], [5.477, 7.773, 11.884], [2.45, 4.68, 5.888], [6.457, 4.384, 8.119], [3.416, 8.642, 6.352], [3.221, 0.674, 7.53], [8.136, 5.717, 9.427], [1.993, 8.897, 7.148], [6.089, 3.212, 7.068], [1.452, 5.427, 13.179], [8.752, 9.887, 7.413], [2.376, 6.126, 6.582], [6.188, 8.374, 7.902], [5.011, 3.895, 6.065], [3.877, 1.722, 10.024], [2.548, 6.319, 12.373], [4.373, 1.118, 11.446], [9.232, 0.253, 6.113], [7.601, 4.973, 10.779], [1.052, 4.413, 14.366], [0.744, 7.982, 7.674], [3.233, 3.182, 7.883], [9.786, 8.64, 7.585], [1.107, 7.59, 9.208], [7.53, 5.58, 7.906], [8.826, 3.444, 6.692], [0.48, 1.343, 7.731], [0.002, 1.269, 6.171], [3.533, 9.895, 5.321], [2.344, 5.879, 10.764], [3.462, 3.5, 6.284], [7.404, 2.807, 6.22], [4.726, 8.61, 7.285], [8.807, 0.345, 8.732], [3.287, 2.171, 5.377], [2.317, 7.849, 12.631], [3.953, 1.818, 8.432], [0.603, 0.874, 12.692], [2.821, 0.724, 5.924], [1.637, 2.947, 13.941], [9.991, 2.781, 5.764], [5.793, 1.775, 11.951], [9.069, 2.975, 8.234], [5.564, 6.265, 12.568], [6.768, 6.92, 7.484], [9.789, 1.638, 8.791], [0.836, 6.633, 6.744], [1.924, 1.4, 13.588], [7.237, 9.408, 7.239], [4.653, 10.065, 11.177], [-0.015, 1.641, 10.226], [10.066, 3.249, 12.156], [3.229, 7.18, 5.67], [1.272, 0.677, 5.41], [6.142, 5.411, 11.263], [7.69, 3.251, 13.245], [6.134, 8.619, 9.495], [9.739, 7.644, 18.256], [5.38, 5.794, 20.262], [4.966, 8.366, 19.523], [9.556, 6.004, 24.525], [1.499, 6.01, 24.564], [7.067, 4.262, 22.756], [3.598, 2.336, 19.267], [0.351, 0.755, 24.145], [-0.085, 9.228, 20.451], [9.594, 4.254, 22.567], [1.5, 9.504, 24.564], [4.182, 2.052, 17.335], [4.301, 6.016, 24.506], [0.744, 0.607, 20.384], [2.932, 9.509, 23.029], [1.251, 4.317, 20.441], [1.302, 7.694, 20.564], [2.478, 9.544, 20.915], [4.302, 2.515, 24.507], [0.02, 6.134, 20.618], [9.593, 7.756, 22.568], [4.342, 7.761, 22.547], [7.805, 2.518, 20.967], [9.663, 0.566, 19.021], [8.184, 6.012, 23.052], [4.067, 9.798, 17.109], [8.184, 2.512, 23.052], [0.352, 7.757, 24.146], [7.069, 7.764, 22.756], [5.592, 0.764, 24.139], [4.301, 9.513, 24.503], [8.659, 9.216, 18.993], [0.353, 4.256, 24.146], [1.813, 0.756, 22.746], [4.341, 4.259, 22.551], [2.472, 2.495, 20.96], [7.871, 5.94, 21.042], [-0.193, 4.514, 18.809], [5.594, 4.263, 24.139], [7.722, 4.376, 18.914], [2.133, 7.945, 18.791], [6.741, 6.014, 24.569], [7.482, 7.489, 19.209], [1.816, 4.259, 22.749], [9.556, 9.512, 24.524], [5.868, 0.5, 17.33], [7.154, 1.517, 18.676], [1.503, 2.505, 24.564], [0.027, 2.527, 20.341], [5.594, 7.764, 24.136], [2.467, 5.96, 20.963], [4.792, 0.505, 19.496], [3.447, 9.42, 19.055], [9.037, 6.044, 19.302], [10.0, 2.554, 17.135], [2.933, 2.508, 23.032], [6.744, 2.515, 24.574], [7.065, 0.765, 22.757], [6.584, 4.301, 20.591], [6.741, 9.515, 24.57], [2.932, 6.011, 23.032], [6.455, 1.027, 20.524], [1.813, 7.759, 22.744], [8.183, 9.514, 23.05], [7.427, 9.662, 20.738], [2.352, 3.88, 18.773], [5.261, 2.829, 20.289], [4.34, 0.762, 22.55], [9.561, 2.506, 24.52], [9.592, 0.752, 22.565], [6.187, 7.502, 20.708], [9.087, 2.597, 18.846], [5.775, 6.794, 17.054], [10.035, 8.194, 11.793], [7.391, 9.634, 17.493], [4.984, 3.532, 14.944], [9.048, 0.632, 15.375], [2.129, 0.73, 18.765], [9.872, 4.51, 14.345], [1.189, 7.723, 16.118], [4.614, 9.254, 14.262], [0.931, 3.868, 17.373], [2.804, 0.796, 16.737], [2.13, 0.554, 14.91], [6.218, 0.976, 15.555]]}, "run_times": ["melt and quench of 2 cells with the learned potential PET-MAD, 64 runs (157 atoms): 2,923 to 5,324 s each on 4 vCPUs (AMD EPYC, Intel Xeon).", "r²SCAN relaxation, 126 runs (157 atoms): 111 to 1,093 s each on 16 vCPUs (AMD EPYC, Intel Xeon).", "HSE06 single point, 4 runs (157 atoms): 379 to 848 s each on 16 vCPUs (AMD EPYC, Intel Xeon)."]}